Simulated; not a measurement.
{"formula": "CaTiO3", "space_group": "Pnma", "property": "band gap's change with temperature", "method": {"name": "the non-adiabatic theory of Allen, Heine and Cardona, with r²SCAN's electrons and harmonic phonons from displaced atoms in a supercell, and a learned potential's thermal expansion", "program": "VASP 6.6.1, with our DFT code for the Born charges, the electronic permittivity and the expansion's effect on the gap; UPET 0.3.1 for the learned potentials; phonopy 4.13.0 to test the phonons; and our own scripts for the force constants, the longest polar waves, Fröhlich's estimate and the expansion", "known_error": "In our tests on tetrahedral group IV, III–V and II–VI semiconductors, 12 slopes near 300 K were typically 12% off measurement, mostly too gentle, and 15 zero-point shifts 40% off (most against the values in Miglio et al., arXiv:2011.12765), mostly too large in size, but other crystals may err far more: in LiH the method missed nearly all of the gap's measured fall from 0 to 300 K."}, "notes": ["Each shift, and each change of the cell, is from the static crystal, whose atoms are at rest. A band edge's shift is positive upward in energy. The edges' wave vectors are the ground state's, and a real or warm crystal may order its valleys otherwise. Excitons, spin–orbit coupling and the phonons' anharmonicity are left out.", "The thermal expansion is by the quasi-harmonic approximation to first order, in the learned potential PET-OMAD, on a structure that the potential relaxed and DFT didn't. Its strains are put on the cell that is given, and DFT gives their effect on the gap.", "Such potentials' expansions are typically 10 to 20% off measurement, and sometimes far more, and they often err on which axis expands more.", "The phonons were calculated in one supercell, of 80 atoms and with one wave vector for its electrons, and interpolated to a mesh of 14×10×14, with a correction for longer polar waves.", "A broadening of the levels by 20 meV leaves the polar phonons' part of the slope unsure by about 20%, and usually too steep.", "Fröhlich's binding, αħω, is what the field of the polar phonons alone would give a carrier at its band edge, and is only for comparison. Its mass is the square of the mean of √m over directions and over the edge's bands, a polar phonon's energy from the edge.", "The gap at 300 K is the ground state's gap plus the shift, so it has that gap's error.", "The remaining notes are on the crystal's structure and ground state.", "The gap in r²SCAN is typically 20 to 30% too narrow, by our tests."], "structure": {"cell": {"a": 5.451, "b": 7.624, "c": 5.362}, "sites": [["Ca", "4c", 0.042, 0.25, 0.4913], ["Ti", "4a", 0, 0, 0], ["O", "4c", 0.481, 0.25, 0.5768], ["O", "8d", 0.21, 0.5403, 0.7094]], "relaxed_in": "r²SCAN", "starting_structure": "a measured one from the Crystallography Open Database"}, "values": {"slope_at_300_K_meV_per_K": -0.19, "zero_point_shift_meV": -421, "shift_at_300_K_meV": -427, "change_from_0_to_300_K_meV": -6, "band_gap_at_300_K_in_r²SCAN_eV": 2.4, "by_vibrations_at_a_fixed_lattice": {"slope_at_300_K_meV_per_K": -0.08, "zero_point_shift_meV": -400, "shift_at_300_K_meV": -385}, "by_thermal_expansion": {"slope_at_300_K_meV_per_K": -0.11, "zero_point_shift_meV": -21, "shift_at_300_K_meV": -42}, "valence_edge_at_a_fixed_lattice": {"at": "Γ", "slope_at_300_K_meV_per_K": 0.21, "zero_point_shift_meV": 243, "shift_at_300_K_meV": 264}, "conduction_edge_at_a_fixed_lattice": {"at": "Γ", "slope_at_300_K_meV_per_K": 0.13, "zero_point_shift_meV": -157, "shift_at_300_K_meV": -121}, "frohlich_coupling": {"hole": 4.4, "electron": 2.1}, "frohlich_binding_meV": {"hole": 392, "electron": 191}, "frohlich_mass_m_e": {"hole": 4.3, "electron": 1.0}, "mean_electronic_permittivity": 5.6, "mean_static_permittivity": null, "mean_polar_phonon_meV": 89, "mean_phonon_meV": 43, "rms_displacement_along_one_axis_pm": {"O": {"0 K": 5.6, "300 K": 7.8}, "Ca": {"0 K": 4.9, "300 K": 8.3}, "Ti": {"0 K": 3.9, "300 K": 6.5}}, "volume_change_in_a_learned_potential_percent": {"0 K": 0.9, "300 K": 1.65}, "axes_change_at_300_K_in_a_learned_potential_percent": {"a": 0.36, "b": 0.6, "c": 0.68}}, "measured": ["The measured band gap is 3.5 eV, at an unstated temperature, taken here to be of the form with space group Pnma (quoted by Rödel et al., arXiv:1705.10755, 2017).", "A measured gap includes the effects of vibrations and of spin–orbit coupling, which usually narrow it, and an optical one is lower again by the exciton's binding. Where the gap is indirect, a value that isn't said to be direct or indirect may be the lowest direct gap.", "Measured: band gap 3.56 eV (perovskite).", "Measured: band gap 3.4 eV (single crystal).", "Measured: band gap 3.62 eV.", "Measured: electronic permittivity 6 (square of refractive index).", "Measured: electronic permittivity 6.3 (perovskite).", "Measured: electronic permittivity 6 (from n squared)."], "ground_state": {"method": "r²SCAN", "program": "our DFT code", "energy_above_hull_meV_per_atom": 0, "band_gap_eV": 2.83, "magnetic_order": "none"}, "notes_on_the_results": {"notes": ["A second learned potential, PET-MAD, gives its own expansion, likewise of a structure that it relaxed, which moves the gap by −21 meV at 0 K and −43 meV at 300 K, with a slope of −0.113 meV/K.", "Halving that mesh moves the shifts at 0 and 300 K by 13 and 14 meV, and the slope by 0.02 meV/K.", "In VASP's runs for the vibrations, the gap between the wave vectors of the ground state's edges is 2.86 eV before any shift.", "The static permittivity comes out at about 170, but a soft vibration makes it too large to be sure of, so it isn't among the values."]}, "run_times": {"this_property": ["Our DFT code, r²SCAN single point, 8 runs (20 atoms): from 10 s (72 k-points) to 27 s (200 k-points) on 4 vCPUs (AMD EPYC), summing to 2.2 min.", "Our DFT code, r²SCAN DFPT permittivity and Born charges with their ground state (20 atoms, 72 k-points, further k-points of its own for the field's response): 24 s on 16 vCPUs (AMD EPYC).", "The learned potential PET-OMAD, relaxation, and quasi-harmonic phonons in supercells (20-atom unit cell): 3.1 min on 4 vCPUs (Intel Xeon).", "Our DFT code, r²SCAN single point with band energies, 7 runs (20 atoms, 36 k-points, bands at 54 k-points): 6 to 10 s each on 16 vCPUs (AMD EPYC), summing to 55 s.", "Our DFT code, r²SCAN single point with band energies, 5 runs (20 atoms, 36 k-points): from 9 s (bands at 4 k-points) to 12 s (bands at 17 k-points) on 4 vCPUs (AMD EPYC), summing to 54 s.", "The learned potential PET-MAD, relaxation, and quasi-harmonic phonons in supercells (20-atom unit cell): 6.4 min on 4 vCPUs (Intel Xeon)."]}}